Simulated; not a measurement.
{"formula": "LaU2O7", "space_group": "P2_1/m", "property": "magnetic ordering temperature, exchange couplings and magnons", "method": {"name": "r²SCAN linear response, with a classical Monte Carlo", "program": "The DFT code and UppASD 6.0.2", "known_error": "Our tests had too few crystals with such spins to give its error."}, "notes": ["These values belong to the calculated collinear order, which may well not be the real one, and another order would have others.", "The spins are turned slightly, with all the electrons free to relax, and the energy is mapped on E = −Σ J e·e over pairs of unit vectors, so a positive J favours parallel spins.", "The response is on a k-mesh of 120 points, with 212 empty bands and a smearing of 0.05 eV.", "The response leaves out the U with which the crystal was relaxed.", "The Curie–Weiss temperature is much rougher than an ordering temperature, and can have the wrong sign where couplings compete.", "With the same couplings, quantum spins S would have mean-field and Curie–Weiss temperatures (S + 1)/S times as large as these classical ones.", "An element's sites are numbered as they come in the structure.", "The remaining notes are on the crystal's structure and ground state.", "The ground state's moments on uranium are the spins alone, without the orbital moments that spin–orbit coupling brings. The real moments on uranium, and their order, may be quite different, or they may vanish.", "In our tests on UO₂, CeO₂ and CeF₃, the gap in r²SCAN+U was about 1 to 3 eV too narrow (against the measured gaps in Chen and Kaltsoyannis, J. Phys. Chem. C 126, 11426, 2022; Lukens et al., Chemical Science, 2023; and Itoh et al., Journal of Luminescence, 2009).", "With spin–orbit coupling a gap in r²SCAN+U is usually too narrow, so it needn't be nearer the real one than the gap without.", "r²SCAN+U can choose the wrong magnetic order, or give one to a crystal that really has none.", "With a U, an order of the f orbitals can distort a crystal far more than it really does."], "caution": "Some of these results are doubtful; see the notes after them.", "values": {"curie_temperature_K": null}, "structure": {"cell": {"a": 6.836, "b": 3.816, "c": 10.65, "beta": 101.46}, "sites": [["La", "2e", 0.2486, 0.25, 0.0002], ["U", "2e", 0.6788, 0.25, 0.3015], ["U", "2e", 0.8196, 0.25, 0.6968], ["O", "2e", 0.0204, 0.25, 0.3334], ["O", "2e", 0.1837, 0.25, 0.7613], ["O", "2e", 0.334, 0.25, 0.2451], ["O", "2e", 0.4641, 0.25, 0.6553], ["O", "2e", 0.6089, 0.25, 0.0982], ["O", "2e", 0.7549, 0.25, 0.4938], ["O", "2e", 0.8881, 0.25, 0.9039]], "relaxed_in": "r²SCAN+U (U = 1 eV on uranium)", "starting_structure": "a calculated one from the Alexandria database"}, "ground_state": {"method": "r²SCAN+U", "program": "dft", "energy_above_hull_meV_per_atom": 49, "magnetic_order": "ferromagnetic"}, "notes_on_the_results": {"notes": ["Because of the f moments of U, none of the figures below is given as a value.", "In this calculation it is an insulator, with a gap of 0.36 eV. That is judged on a k-mesh, between whose points so narrow a gap may close. Its spins are U2 1.00 μB, with what they induce around them. Spin–orbit coupling is left out, and the functional describes the f moments of U badly, so what follows may be far from the truth.", "The chief couplings in meV, each with the first atom's number of such neighbours: U2–U2 +0.54 (2 at 3.82 Å), −0.03 (2 at 5.60 Å), +0.50 (2 at 6.84 Å), +0.02 (2 at 7.63 Å), +0.31 (4 at 7.83 Å).", "All of one atom's couplings add up to: U2 +3.29 meV. The model fades them out between 7 and 14 Å, and each sum is of the faded ones, though the chief couplings are given whole.", "Cooled in UppASD, the model ends in another collinear order, 0.05 meV per spin below this order. That gain is 2.7% of the cooled state's energy. In that state the U2–U2 pairs at 5.60 Å that are parallel in this order have a mean cosine of −1.00, and the U2–U2 pairs at 5.75 Å that are parallel in this order have a mean cosine of −1.00.", "In a classical Monte Carlo (UppASD) the cooled state orders at 7.7 K, against 13 K in mean field. That state isn't the collinear order that was calculated. In one direction its order has next to no stiffness, since its layers or chains are hardly coupled or since couplings cancel, and a lone layer or chain of such spins never quite orders. So the Monte Carlo's figure is only an estimate: the temperature at which the order spreads across the finite sample that was simulated, or across one of its layers. Whether and where the real crystal orders would depend on its anisotropy and on quantum fluctuations, which are left out. The Curie–Weiss temperature is +13 K for these classical spins.", "In our tests this response put near neighbours' couplings up to about 4 meV too far in favour of the order that it started from. With couplings as weak as these, that can decide whether the order is stable, and raise its temperature and its magnons' energies and speeds.", "The remaining notes are on the crystal's structure and ground state.", "The crystal's relaxation began in space group R-3m with 10 atoms in the primitive cell, and didn't keep that symmetry."]}, "run_times": {"this_property": ["r²SCAN single point (20 atoms, 60 k-points, spin-polarised, light settings): 65 s on 16 vCPUs (Intel Xeon).", "r²SCAN single point with exchange couplings (20 atoms, 120 k-points, spin-polarised): 29 min on 32 vCPUs (Intel Xeon).", "UppASD, classical Heisenberg Monte Carlo temperature scan with the model's ground state (2 spins and 82 couplings per cell, supercells of some thousands of spins): 47 s on 16 vCPUs (AMD EPYC).", "Together these used 16 vCPU-hours."]}}